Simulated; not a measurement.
{"formula": "NaInGeTe4", "space_group": "I-4", "property": "relaxed structure and formation energy", "method": {"name": "r²SCAN+rVV10", "program": "dft"}, "notes": ["A learned potential took the relaxation's first steps, and DFT finished it. No distortion of lower symmetry was looked for, except any that an order of spins or orbitals brings, so the crystal may be unstable against one.", "The values with spin–orbit coupling rest on a further run, with no atom moved. All the others leave it out.", "The hull is built from a list of measured and predicted phases of these elements, in the same method. Most of those were relaxed by a learned potential and then loosely by DFT, which in a few left the potential's cell as it was.", "The formation energy is relative to bcc Na, fcc In, diamond Ge and trigonal Te.", "Our list of phases has no other structure of this formula, so none was compared.", "Without spin–orbit coupling, a narrow gap in r²SCAN+rVV10 of a compound of Sb, Te, Hg or Tl can be too wide as well as too narrow.", "With spin–orbit coupling a gap in r²SCAN+rVV10 is usually too narrow, so it needn't be nearer the real one than the gap without."], "structure": {"cell": {"a": 6.88, "c": 10.303}, "sites": [["Na", "2a", 0, 0, 0], ["In", "2c", 0, 0.5, 0.25], ["Ge", "2b", 0, 0, 0.5], ["Te", "8g", 0.2032, 0.2329, 0.6427]], "relaxed_in": "r²SCAN+rVV10", "before_relaxation": {"source": "a calculated one, made by putting other elements into a structure from the Materials Project or the Crystallography Open Database and relaxing it with the learned potential PET-OMat", "space_group": "I-4", "cell": {"a": 6.883, "c": 11.031}, "sites": [["Na", "2a", 0, 0, 0], ["In", "2c", 0, 0.5, 0.25], ["Ge", "2b", 0, 0, 0.5], ["Te", "8g", 0.2049, 0.2311, 0.6396]]}}, "values": {"formation_energy_eV_per_atom": -0.42, "energy_above_hull_meV_per_atom": 31, "cohesive_energy_eV_per_atom": 2.97, "band_gap_eV": 1.14, "gap_is_direct": false, "least_direct_gap_eV": 1.47, "density_g_per_cm3": 4.91, "volume_Å3_per_atom": 34.83, "magnetic_order": "none", "formation_energy_with_spin_orbit_eV_per_atom": -0.417, "band_gap_with_spin_orbit_eV": 0.92, "least_direct_gap_with_spin_orbit_eV": 1.38, "dimensions_of_bonding": 3, "is_polar": false, "nearest_neighbours_Å": {"Ge–Te": 2.59, "In–Te": 2.82, "Na–Te": 3.12}, "neighbours": {"Na": "4 Te at 3.12 Å [NaTe₄ tetrahedron, angles 103 to 124°]", "In": "4 Te at 2.82 Å [InTe₄, with angles of 99 and 134°]", "Ge": "4 Te at 2.59 Å [GeTe₄ tetrahedron]", "Te": "1 Ge at 2.59 Å, 1 In at 2.82 Å and 1 Na at 3.12 Å"}, "lowest_mixture_of_other_formulas": [{"formula": "InGeTe3", "space_group": "P-31m", "share_of_atoms": 0.524, "formation_energy_eV_per_atom": -0.266, "structure_is_by_analogy": true}, {"formula": "Na4Ge2Te5", "space_group": "P-1", "share_of_atoms": 0.209, "formation_energy_eV_per_atom": -0.702, "structure_is_from": "the Materials Project"}, {"formula": "NaInTe2", "space_group": "I4/mcm", "share_of_atoms": 0.152, "formation_energy_eV_per_atom": -0.729, "structure_is_from": "the Materials Project"}, {"formula": "NaTe3", "space_group": "P-3c1", "share_of_atoms": 0.114, "formation_energy_eV_per_atom": -0.471, "structure_is_from": "the Materials Project"}], "energy_above_that_mixture_meV_per_atom": 31}, "notes_on_the_results": {"notes": ["Through its 4 Te, Na shares corners with 4 In and 4 Ge. Through its 4 Te, In shares corners with 4 Na and 4 Ge. Through its 4 Te, Ge shares corners with 4 Na and 4 In.", "No moments survive from a start with parallel spins.", "The band gap is indirect, from a point near k = (0.07, 0, 0) to the zone-boundary point k = (0, 0, 1). The least direct gap lies at a point near k = (0.07, 0, 1). Here k is in the reciprocal axes of the conventional cell."], "on_the_method": {"known_error": "On compounds with a large volume per atom in our tests, it missed measured formation enthalpies by 0.06 eV per atom and volumes by 1.7% on average. Its competing phases and elements may have used any of our builds. Put on one zero, their energies agreed within 0.13 meV per atom in nine of ten, but about one magnetic run in fifty ended in another state."}}, "run_times": {"relaxation_and_ground_state": ["The learned potential PET-MAD, first guess at the structure, which DFT may not use (7 atoms): 7 s on 4 vCPUs (AMD EPYC).", "r²SCAN+rVV10 single point, 3 runs (7 atoms): from 8 s (3×3×3 k-mesh) to 27 s (200 k-points) on 4 vCPUs (Intel Xeon), summing to 61 s.", "r²SCAN+rVV10 relaxation (7 atoms, 4×4×4 k-mesh, 8 steps): 45 s on 4 vCPUs (Intel Xeon).", "r²SCAN+rVV10 single point with band energies, 3 runs (7 atoms, 4×4×4 k-mesh): from 18 s (bands at 12 k-points) to 38 s (bands at 53 k-points) on 4 vCPUs (Intel Xeon), summing to 78 s.", "r²SCAN+rVV10+SOC single point with band energies, 2 runs (7 atoms, 3×3×3 k-mesh): 10 s (bands at 11 k-points) and 11 s (with a search for the band edges over many further k-points) on 16 vCPUs (Intel Xeon).", "Together these used 18 vCPU-minutes."]}}